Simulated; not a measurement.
{"formula": "K2PbNp3S8", "space_group": "R3m", "property": "magnetic ordering temperature, exchange couplings and magnons", "method": {"name": "r²SCAN linear response, with a classical Monte Carlo", "program": "The DFT code and UppASD 6.0.2", "known_error": "Our tests had too few crystals with such spins to give its error."}, "notes": ["These values belong to the calculated collinear order, which may well not be the real one, and another order would have others.", "The spins are turned slightly, with all the electrons free to relax, and the energy is mapped on E = −Σ J e·e over pairs of unit vectors, so a positive J favours parallel spins.", "The response is on a k-mesh of 24 points, with 292 empty bands and a smearing of 0.05 eV.", "The Curie–Weiss temperature is much rougher than an ordering temperature, and can have the wrong sign where couplings compete.", "With the same couplings, quantum spins S would have mean-field and Curie–Weiss temperatures (S + 1)/S times as large as these classical ones.", "The remaining notes are on the crystal's structure and ground state.", "A partly filled 5f shell has several states in r²SCAN, and a calculation can end in one that is up to 0.1 eV per atom above the lowest, with another gap and another ranking of the magnetic orders.", "The ground state's moments on neptunium are the spins alone, without the orbital moments that spin–orbit coupling brings. The real moments on neptunium, and their order, may be quite different, or they may vanish.", "r²SCAN puts the filled 5f levels of neptunium too high and the empty ones too low, so the real gap may be much wider than r²SCAN's.", "With spin–orbit coupling a gap in r²SCAN+rVV10 is usually too narrow, so it needn't be nearer the real one than the gap without.", "r²SCAN+rVV10 can choose the wrong magnetic order, or give one to a crystal that really has none."], "caution": "Some of these results are doubtful; see the notes after them.", "structure": {"cell": {"a": 8.127, "c": 22.457}, "sites": [["K", "3a", 0, 0, 0], ["K", "3a", 0, 0, 0.3655], ["Pb", "3a", 0, 0, 0.6152], ["Np", "9b", 0.1686, 0.8314, 0.8313], ["S", "3a", 0, 0, 0.2294], ["S", "3a", 0, 0, 0.7694], ["S", "9b", 0.1519, 0.8481, 0.103], ["S", "9b", 0.1756, 0.8244, 0.5643]], "relaxed_in": "r²SCAN+rVV10", "starting_structure": "a calculated one from the Alexandria database"}, "values": {"neel_temperature_K": null}, "ground_state": {"method": "r²SCAN+rVV10", "program": "dft", "energy_above_hull_meV_per_atom": 101, "magnetic_order": "antiferromagnetic"}, "notes_on_the_results": {"notes": ["Because of the f moments of Np, none of the figures below is given as a value.", "In this calculation it is an insulator. Its spins are Np 2.99 μB, with what they induce around them. Spin–orbit coupling is left out, and the functional describes the f moments of Np badly, so what follows may be far from the truth.", "The chief couplings in meV, each with the first atom's number of such neighbours and how their spins lie: Np–Np +8.8 (2 at 4.02 Å, parallel), +5.5 (2 at 4.11 Å, 67% opposed), +0.06 (4 at 7.84 Å, 33% opposed), −0.23 (4 at 8.13 Å, 67% opposed), +0.02 (2 at 8.13 Å, 67% opposed).", "All of one atom's couplings add up to: Np +14.5 meV. In such a sum each counts as positive where it favours this order. The model fades them out between 7 and 14 Å, and each sum is of the faded ones, though the chief couplings are given whole. In the model, parallel spins lie 6.8 meV per spin below this order, with the structure held.", "Cooled in UppASD, the model ends in another collinear order, 6.8 meV per spin below this order. That gain is 48.9% of the cooled state's energy. In that state the Np–Np pairs at 4.11 Å that are opposed in this order have a mean cosine of +1.00, and the Np–Np pairs at 8.13 Å that are opposed in this order have a mean cosine of +1.00.", "In a classical Monte Carlo (UppASD) the cooled state orders at 50 K, against 108 K in mean field. That state isn't the collinear order that was calculated. Couplings from small turns may not hold so far from the calculated order, so they suggest only that turning some spins would lower it. In one direction its order has next to no stiffness, since its layers or chains are hardly coupled or since couplings cancel, and a lone layer or chain of such spins never quite orders. So the Monte Carlo's figure is only an estimate: the temperature at which the order spreads across the finite sample that was simulated, or across one of its layers. Whether and where the real crystal orders would depend on its anisotropy and on quantum fluctuations, which are left out. The Curie–Weiss temperature is +108 K for these classical spins."]}, "run_times": {"this_property": ["r²SCAN single point (28 atoms, 24 k-points, spin-polarised, light settings): 1.9 min on 16 vCPUs (AMD EPYC).", "r²SCAN single point with exchange couplings (28 atoms, 24 k-points, spin-polarised): 15 min on 32 vCPUs (Intel Xeon).", "UppASD, classical Heisenberg Monte Carlo temperature scan with the model's ground state (6 spins and 210 couplings per cell, supercells of some thousands of spins): 30 s on 16 vCPUs (AMD EPYC).", "Together these used 8.6 vCPU-hours."]}}